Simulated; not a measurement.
{"formula": "SrCu2GaAl2", "space_group": "Cmcm", "property": "relaxed structure and formation energy", "method": {"name": "r²SCAN", "program": "dft", "known_error": "On alloys and other crystals with few anions or none in our tests, it missed measured formation enthalpies by 0.05 eV per atom and volumes by 1.5% on average. Its competing phases and elements may have used any of our builds. Put on one zero, their energies agreed within 0.13 meV per atom in nine of ten, but about one magnetic run in fifty ended in another state."}, "notes": ["A learned potential took the relaxation's first steps, and DFT finished it. No distortion of lower symmetry was looked for, except any that an order of spins or orbitals brings, so the crystal may be unstable against one.", "The hull is built from a list of measured and predicted phases of these elements, in the same method. Most of those were relaxed by a learned potential and then loosely by DFT, which in a few left the potential's cell as it was.", "In our tests the cohesive energies of 22 transition metals missed by 0.4 eV per atom on average, and a compound carries its elements' errors in proportion.", "The states at the Fermi level are averaged over about 0.1 eV.", "The formation energy is relative to fcc Sr (ferromagnetic in r²SCAN, unlike the real metal; the moments lower that metal by about 8 meV per Sr atom), fcc Cu, α-Ga and fcc Al.", "Our list of phases has no other structure of this formula, so none was compared."], "values": {"formation_energy_eV_per_atom": -0.346, "energy_above_hull_meV_per_atom": 65, "cohesive_energy_eV_per_atom": 3.61, "band_gap_eV": 0.0, "states_at_fermi_level_per_eV_per_atom": 0.17, "unenhanced_sommerfeld_coefficient_mJ_per_K2_per_mol_of_atoms": 0.41, "density_g_per_cm3": 5.16, "volume_Å3_per_atom": 18.15, "magnetic_order": "none", "dimensions_of_bonding": 3, "is_polar": false, "nearest_neighbours_Å": {"Cu–Al": 2.47, "Cu–Ga": 2.57, "Sr–Al": 3.28}, "neighbours": {"Sr": "8 Al (2 at 3.28, 4 at 3.33 and 2 at 3.80 Å), 3 Ga at 3.32 Å, 8 Cu (4 at 3.60 and 4 at 3.69 Å) and 2 Sr at 3.72 Å", "Cu": "4 Al (2 at 2.47 and 2 at 2.55 Å), 2 Cu at 2.57 Å, 2 Ga at 2.57 Å and 4 Sr (2 at 3.60 and 2 at 3.69 Å)", "Ga": "4 Cu at 2.57 Å, 2 Al at 2.61 Å, 2 Ga at 2.84 Å and 3 Sr at 3.32 Å", "Al": "4 Cu (2 at 2.47 and 2 at 2.55 Å), 1 Ga at 2.61 Å, 2 Al at 2.82 Å and 4 Sr (1 at 3.28, 2 at 3.33 and 1 at 3.80 Å)"}, "lowest_mixture_of_other_formulas": [{"formula": "SrCu7Al6", "space_group": "Cmcm", "share_of_atoms": 0.667, "formation_energy_eV_per_atom": -0.351, "structure_is_by_analogy": true}, {"formula": "SrGa2", "space_group": "P6/mmm", "share_of_atoms": 0.193, "formation_energy_eV_per_atom": -0.602, "structure_is_from": "the Materials Project"}, {"formula": "Sr3Ga2Al3", "space_group": "P6_3/mmc", "share_of_atoms": 0.127, "formation_energy_eV_per_atom": -0.426, "structure_is_by_analogy": true}, {"formula": "Sr8Ga7", "space_group": "P2_13", "share_of_atoms": 0.013, "formation_energy_eV_per_atom": -0.481, "structure_is_from": "the Materials Project"}], "energy_above_that_mixture_meV_per_atom": 65}, "structure": {"cell": {"a": 10.449, "b": 8.116, "c": 5.138}, "sites": [["Sr", "4c", 0, 0.1655, 0.25], ["Cu", "8e", 0.2951, 0, 0], ["Ga", "4c", 0, 0.5746, 0.25], ["Al", "8g", 0.1974, 0.7718, 0.25]], "relaxed_in": "r²SCAN", "before_relaxation": {"source": "a calculated one from the Open Quantum Materials Database", "space_group": "Cmcm", "cell": {"a": 10.493, "b": 8.192, "c": 5.177}, "sites": [["Sr", "4c", 0, 0.164, 0.25], ["Cu", "8e", 0.2937, 0, 0], ["Ga", "4c", 0, 0.5738, 0.25], ["Al", "8g", 0.1957, 0.7729, 0.25]]}}, "notes_on_the_results": {"notes": ["No lower state came from starting with parallel spins.", "Its electrons could fill whole bands, but these overlap the next by at least 1.55 eV."]}, "run_times": {"relaxation_and_ground_state": ["The learned potential PET-MAD, first guess at the structure, which DFT may not use (12 atoms): 11 s on 4 vCPUs (AMD EPYC).", "r²SCAN single point, 4 runs (12 atoms): from 11 s (180 k-points, light settings) to 19 s (180 k-points, spin-polarised, light settings) on 4 vCPUs (AMD EPYC), summing to 59 s.", "r²SCAN single point (12 atoms, 448 k-points): 9 s on 16 vCPUs (AMD EPYC).", "r²SCAN relaxation, 2 runs (12 atoms): 15 s (192 k-points, 5 steps) and 16 s (448 k-points, 3 steps) on 16 vCPUs (AMD EPYC).", "r²SCAN single point with band energies (12 atoms, 200 k-points, bands at 185 k-points): 11 s on 16 vCPUs (AMD EPYC).", "Together these used 18 vCPU-minutes."]}}